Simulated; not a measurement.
{"material": "monolayer WSe₂ on Rh(100)", "family": "contacts to monolayer semiconductors", "design": {"channel": "WSe2", "contact": "Rh", "face": "(100)"}, "system": "monolayer WSe₂ on Rh(100)", "channel": "WSe₂", "contact": "Rh", "contact_structure": "fcc", "contact_face": "(100)", "method": "One unstrained sheet on a slab of the contact, relaxed in r²SCAN+rVV10 by our DFT code, with 0.1 eV of Gaussian smearing, from a structure that the learned potential PET-MAD had chosen and relaxed. The free sheet's HSE06 band edges, with spin–orbit shifts from r²SCAN in VASP, are placed by the electrostatic potential at the sheet's innermost atoms. The values are the cells' weighted mean.", "check_against_measurements": {"summary": "Against published spectra of 18 monolayers on clean conductors (such as those of Bruix et al.), hole barriers were 0.20 eV off (root mean square, and 0.64 at worst), and the change from one channel to another 0.13 eV off, while three monolayer transistors' electron barriers (Xing et al. and Liu et al.) were 0.16 to 0.63 eV under the calculated ones. The change from one contact to another is much less sure: in those spectra it was 0.23 eV off, no better than predicting no change (0.20), and in devices, mostly of thicker flakes that were calculated as one sheet, it was 0.34 eV off against 0.42, a gain that rests on one laboratory's series, with only 5 of 14 large calculated changes measured at half their size or more. One more measured contact gave no result, as its relaxation didn't settle. A later comparison, with one spectrum each of MoSSe, WSSe, PtTe₂, phosphorene, arsenene and PbI₂ (such as that of Sakano et al.), was worse: their hole barriers were 0.38 eV off (0.73 for phosphorene), and a change of channel 0.41 eV, against 0.73 for predicting none. Beyond those, only the dichalcogenides of Mo and W, PtSe₂, InSe and GaSe were compared. The other properties, the metallic compounds and most of the other contacts weren't.", "properties": {"electron barrier": {"bar": "missed, with an error of 0.23 eV in a change of contact in spectra, against 0.20 for predicting no change, though it met the bar in devices and, over all the spectra, for a change of channel", "least_change_taken_as_resolved": "0.45 eV"}, "hole barrier": {"bar": "missed, with an error of 0.23 eV in a change of contact in spectra, against 0.20 for predicting no change, though it met the bar in devices and, over all the spectra, for a change of channel", "least_change_taken_as_resolved": "0.45 eV"}}, "failed": {"a barrier's change between two contacts, against spectra": "an error in a change of 0.23 eV, against a bar of 0.40 and 0.20 for predicting no change, though it beat that against devices"}}, "limits": "This is an ideal, clean and static contact to an undoped sheet, unlike a metal that is evaporated straight onto one. The free sheet's edges are moved rigidly, which leaves out the contact's screening of the gap and the mixing of their states. Barriers read from transistors can be far lower. Only pure Fe, Co and Ni have spin, and no charge density wave is looked for, though a contact's free top layer can relax into one. The sheet can shift one thin slab's work function by up to about 0.3 eV.", "caution": "Some of these results are doubtful; see the notes after them.", "definitions": "The electron barrier is the sheet's conduction edge less the Fermi level, and the hole barrier the Fermi level less its valence edge. The spacing is between the two facing planes of atoms. The work of separation parts the two without letting either relax.", "free_sheet": {"structure": "2H", "lattice_A": [3.299, 3.299], "ionisation_energy_eV": 5.229, "electron_affinity_eV": 3.48}, "values": {"electron_barrier_eV": 0.951, "hole_barrier_eV": 0.798, "work_function_of_slab_underside_eV": 5.197, "vacuum_level_change_on_adding_sheet_eV": -0.802, "rigid_work_of_separation_J_per_m2": 1.32, "spacing_between_outer_planes_A": 2.353}, "cells": [{"contact_thickness": "5 planes", "contact_strains": [0.0057, -0.0046], "area_A2": 150.78, "weight": 0.5, "values": {"electron_barrier_eV": 0.959, "hole_barrier_eV": 0.79, "work_function_of_slab_underside_eV": 5.203, "vacuum_level_change_on_adding_sheet_eV": -0.802, "rigid_work_of_separation_J_per_m2": 1.314, "spacing_between_outer_planes_A": 2.355}, "largest_force_eV_per_A": 0.01, "structure_from_learned_potential": {"cell_A": [[-9.896, 5.714, 0.0], [-11.546, -8.57, 0.0], [0.0, 0.0, 27.217]], "symbols": ["W", "Se", "Se", "W", "Se", "Se", "W", "Se", "Se", "W", "Se", "Se", "W", "Se", "Se", "W", "Se", "Se", "W", "Se", "Se", "W", "Se", "Se", "W", "Se", "Se", "W", "Se", "Se", "W", "Se", "Se", "W", "Se", "Se", "W", "Se", "Se", "W", "Se", "Se", "W", "Se", "Se", "W", "Se", "Se", "Rh", "Rh", "Rh", "Rh", "Rh", "Rh", "Rh", "Rh", "Rh", "Rh", "Rh", "Rh", "Rh", "Rh", "Rh", "Rh", "Rh", "Rh", "Rh", "Rh", "Rh", "Rh", "Rh", "Rh", "Rh", "Rh", "Rh", "Rh", "Rh", "Rh", "Rh", "Rh", "Rh", "Rh", "Rh", "Rh", "Rh", "Rh", "Rh", "Rh", "Rh", "Rh", "Rh", "Rh", "Rh", "Rh", "Rh", "Rh", "Rh", "Rh", "Rh", "Rh", "Rh", "Rh", "Rh", "Rh", "Rh", "Rh", "Rh", "Rh", "Rh", "Rh", "Rh", "Rh", "Rh", "Rh", "Rh", "Rh", "Rh", "Rh", "Rh", "Rh", "Rh", "Rh", "Rh", "Rh", "Rh", "Rh", "Rh", "Rh", "Rh", "Rh", "Rh", "Rh", "Rh", "Rh", "Rh", "Rh", "Rh", "Rh", "Rh", "Rh", "Rh", "Rh", "Rh", "Rh", "Rh", "Rh", "Rh", "Rh", "Rh", "Rh", "Rh", "Rh", "Rh"], "positions_A": [[-36.605, -6.085, 18.489], [-36.595, -4.194, 20.164], [-36.639, -4.208, 16.797], [-31.664, -8.955, 18.491], [-31.662, -7.056, 20.172], [-31.614, -7.018, 16.796], [-33.282, -6.081, 18.488], [-33.301, -4.175, 20.144], [-33.287, -4.157, 16.793], [-34.965, -3.224, 18.479], [-34.94, -1.344, 20.176], [-34.997, -1.318, 16.819], [-28.365, -8.976, 18.511], [-28.365, -7.076, 20.199], [-28.362, -7.068, 16.878], [-30.005, -6.105, 18.522], [-30.015, -4.194, 20.189], [-29.952, -4.201, 16.831], [-31.638, -3.238, 18.487], [-31.659, -1.332, 20.144], [-31.657, -1.334, 16.788], [-26.711, -6.104, 18.54], [-26.698, -4.194, 20.217], [-26.7, -4.193, 16.901], [-28.347, -3.243, 18.54], [-28.357, -1.322, 20.188], [-28.323, -1.376, 16.828], [-29.998, -0.397, 18.486], [-30.017, 1.512, 20.144], [-30.027, 1.491, 16.795], [-23.424, -6.085, 18.484], [-23.392, -4.196, 20.176], [-23.442, -4.16, 16.818], [-25.05, -3.229, 18.539], [-25.038, -1.31, 20.197], [-25.041, -1.317, 16.875], [-26.698, -0.376, 18.519], [-26.702, 1.534, 20.17], [-26.712, 1.475, 16.793], [-21.776, -3.235, 18.48], [-21.752, -1.338, 20.165], [-21.759, -1.293, 16.796], [-23.391, -0.361, 18.51], [-23.393, 1.551, 20.161], [-23.385, 1.56, 16.823], [-18.461, -3.266, 18.488], [-18.476, -1.362, 20.162], [-18.481, -1.37, 16.827], [-7.069, -4.623, 14.5], [-9.662, -5.299, 14.487], [-12.254, -5.99, 14.491], [0.005, 0.003, 14.472], [-2.587, -0.681, 14.495], [-5.183, -1.364, 14.504], [-7.787, -2.034, 14.499], [-10.378, -2.725, 14.477], [-12.968, -3.411, 14.498], [-15.56, -4.087, 14.489], [-3.303, 1.901, 14.501], [-5.903, 1.228, 14.499], [-8.491, 0.547, 14.462], [-11.078, -0.145, 14.498], [-13.668, -0.825, 14.472], [-16.256, -1.497, 14.49], [-18.848, -2.168, 14.497], [-6.601, 3.816, 14.477], [-9.186, 3.133, 14.497], [-11.779, 2.446, 14.466], [-14.371, 1.761, 14.496], [-15.316, 0.136, 12.638], [-17.908, -0.544, 12.638], [-10.603, -6.938, 12.638], [-8.247, 4.761, 12.638], [-10.839, 4.081, 12.638], [-3.534, -2.313, 12.638], [-6.126, -2.993, 12.638], [-8.718, -3.673, 12.638], [-11.31, -4.353, 12.638], [-13.902, -5.033, 12.638], [-1.649, 0.952, 12.638], [-4.241, 0.272, 12.638], [-6.833, -0.408, 12.638], [-9.425, -1.088, 12.638], [-12.017, -1.768, 12.638], [-14.609, -2.449, 12.638], [-17.201, -3.129, 12.638], [-4.948, 2.857, 12.638], [-7.54, 2.177, 12.638], [-10.132, 1.496, 12.638], [-12.724, 0.816, 12.638], [-13.666, -0.816, 10.731], [-16.258, -1.496, 10.731], [-18.85, -2.177, 10.731], [-18.143, -4.761, 10.731], [-9.189, 3.129, 10.731], [-11.781, 2.449, 10.731], [-14.373, 1.768, 10.731], [-7.069, -4.625, 10.731], [-9.661, -5.306, 10.731], [-12.253, -5.986, 10.731], [-9.896, 5.714, 10.731], [-2.592, -0.68, 10.731], [-5.184, -1.36, 10.731], [-7.776, -2.041, 10.731], [-10.368, -2.721, 10.731], [-12.959, -3.401, 10.731], [-15.551, -4.081, 10.731], [-14.844, -6.666, 10.731], [-5.891, 1.224, 10.731], [-8.482, 0.544, 10.731], [-11.074, -0.136, 10.731], [-12.017, -1.768, 8.816], [-14.609, -2.449, 8.816], [-17.201, -3.129, 8.816], [-4.948, 2.857, 8.816], [-7.54, 2.177, 8.816], [-10.132, 1.496, 8.816], [-12.724, 0.816, 8.816], [-15.316, 0.136, 8.816], [-17.908, -0.544, 8.816], [-10.603, -6.938, 8.816], [-8.247, 4.761, 8.816], [-10.839, 4.081, 8.816], [-3.534, -2.313, 8.816], [-6.126, -2.993, 8.816], [-8.718, -3.673, 8.816], [-11.31, -4.353, 8.816], [-13.902, -5.033, 8.816], [-1.649, 0.952, 8.816], [-4.241, 0.272, 8.816], [-6.833, -0.408, 8.816], [-9.425, -1.088, 8.816], [-10.368, -2.721, 7.0], [-12.959, -3.401, 7.0], [-15.551, -4.081, 7.0], [-3.299, 1.904, 7.0], [-5.891, 1.224, 7.0], [-8.482, 0.544, 7.0], [-11.074, -0.136, 7.0], [-13.666, -0.816, 7.0], [-16.258, -1.496, 7.0], [-18.85, -2.177, 7.0], [-6.598, 3.809, 7.0], [-9.189, 3.129, 7.0], [-11.781, 2.449, 7.0], [-14.373, 1.768, 7.0], [-7.069, -4.625, 7.0], [-9.661, -5.306, 7.0], [-12.253, -5.986, 7.0], [0.0, 0.0, 7.0], [-2.592, -0.68, 7.0], [-5.184, -1.36, 7.0], [-7.776, -2.041, 7.0]]}, "structure_after_dft": {"cell_A": [[-9.896, 5.714, 0.0], [-11.546, -8.57, 0.0], [0.0, 0.0, 27.217]], "symbols": ["W", "Se", "Se", "W", "Se", "Se", "W", "Se", "Se", "W", "Se", "Se", "W", "Se", "Se", "W", "Se", "Se", "W", "Se", "Se", "W", "Se", "Se", "W", "Se", "Se", "W", "Se", "Se", "W", "Se", "Se", "W", "Se", "Se", "W", "Se", "Se", "W", "Se", "Se", "W", "Se", "Se", "W", "Se", "Se", "Rh", "Rh", "Rh", "Rh", "Rh", "Rh", "Rh", "Rh", "Rh", "Rh", "Rh", "Rh", "Rh", "Rh", "Rh", "Rh", "Rh", "Rh", "Rh", "Rh", "Rh", "Rh", "Rh", "Rh", "Rh", "Rh", "Rh", "Rh", "Rh", "Rh", "Rh", "Rh", "Rh", "Rh", "Rh", "Rh", "Rh", "Rh", "Rh", "Rh", "Rh", "Rh", "Rh", "Rh", "Rh", "Rh", "Rh", "Rh", "Rh", "Rh", "Rh", "Rh", "Rh", "Rh", "Rh", "Rh", "Rh", "Rh", "Rh", "Rh", "Rh", "Rh", "Rh", "Rh", "Rh", "Rh", "Rh", "Rh", "Rh", "Rh", "Rh", "Rh", "Rh", "Rh", "Rh", "Rh", "Rh", "Rh", "Rh", "Rh", "Rh", "Rh", "Rh", "Rh", "Rh", "Rh", "Rh", "Rh", "Rh", "Rh", "Rh", "Rh", "Rh", "Rh", "Rh", "Rh", "Rh", "Rh", "Rh", "Rh", "Rh", "Rh", "Rh", "Rh", "Rh"], "positions_A": [[-36.603, -6.078, 18.497], [-36.593, -4.189, 20.167], [-36.622, -4.196, 16.8], [-31.67, -8.961, 18.498], [-31.666, -7.063, 20.176], [-31.616, -7.033, 16.797], [-33.27, -6.07, 18.499], [-33.299, -4.173, 20.161], [-33.266, -4.148, 16.796], [-34.954, -3.228, 18.494], [-34.939, -1.343, 20.18], [-34.993, -1.313, 16.836], [-28.364, -8.984, 18.515], [-28.368, -7.08, 20.193], [-28.368, -7.07, 16.88], [-30.012, -6.108, 18.534], [-30.012, -4.2, 20.2], [-29.95, -4.205, 16.84], [-31.632, -3.234, 18.515], [-31.658, -1.332, 20.172], [-31.64, -1.345, 16.795], [-26.712, -6.104, 18.549], [-26.696, -4.195, 20.217], [-26.706, -4.19, 16.903], [-28.348, -3.242, 18.558], [-28.351, -1.323, 20.199], [-28.318, -1.376, 16.838], [-29.999, -0.406, 18.514], [-30.019, 1.509, 20.159], [-30.025, 1.467, 16.797], [-23.41, -6.095, 18.501], [-23.393, -4.199, 20.179], [-23.444, -4.167, 16.835], [-25.051, -3.228, 18.547], [-25.035, -1.306, 20.19], [-25.043, -1.311, 16.877], [-26.699, -0.369, 18.531], [-26.699, 1.54, 20.175], [-26.702, 1.484, 16.795], [-21.768, -3.244, 18.494], [-21.756, -1.344, 20.167], [-21.76, -1.314, 16.797], [-23.382, -0.358, 18.512], [-23.391, 1.556, 20.156], [-23.376, 1.57, 16.828], [-18.466, -3.281, 18.498], [-18.48, -1.366, 20.158], [-18.484, -1.383, 16.832], [-7.056, -4.622, 14.5], [-9.652, -5.284, 14.469], [-12.254, -5.991, 14.469], [0.017, 0.012, 14.447], [-2.58, -0.69, 14.484], [-5.172, -1.368, 14.509], [-7.783, -2.025, 14.482], [-10.384, -2.72, 14.456], [-12.966, -3.411, 14.487], [-15.565, -4.1, 14.468], [-3.296, 1.891, 14.499], [-5.908, 1.221, 14.482], [-8.504, 0.557, 14.448], [-11.082, -0.138, 14.48], [-13.667, -0.836, 14.445], [-16.253, -1.494, 14.47], [-18.844, -2.166, 14.488], [-6.605, 3.822, 14.457], [-9.191, 3.138, 14.48], [-11.768, 2.442, 14.431], [-14.358, 1.762, 14.485], [-15.316, 0.136, 12.629], [-17.908, -0.544, 12.629], [-10.603, -6.938, 12.629], [-8.247, 4.761, 12.629], [-10.839, 4.081, 12.629], [-3.534, -2.313, 12.629], [-6.126, -2.993, 12.629], [-8.718, -3.673, 12.629], [-11.31, -4.353, 12.629], [-13.902, -5.033, 12.629], [-1.649, 0.952, 12.629], [-4.241, 0.272, 12.629], [-6.833, -0.408, 12.629], [-9.425, -1.088, 12.629], [-12.017, -1.768, 12.629], [-14.609, -2.449, 12.629], [-17.201, -3.129, 12.629], [-4.948, 2.857, 12.629], [-7.54, 2.177, 12.629], [-10.132, 1.496, 12.629], [-12.724, 0.816, 12.629], [-13.666, -0.816, 10.728], [-16.258, -1.496, 10.728], [-18.85, -2.177, 10.728], [-18.143, -4.761, 10.728], [-9.189, 3.129, 10.728], [-11.781, 2.449, 10.728], [-14.373, 1.768, 10.728], [-7.069, -4.625, 10.728], [-9.661, -5.306, 10.728], [-12.253, -5.986, 10.728], [-9.896, 5.714, 10.728], [-2.592, -0.68, 10.728], [-5.184, -1.36, 10.728], [-7.776, -2.041, 10.728], [-10.368, -2.721, 10.728], [-12.959, -3.401, 10.728], [-15.551, -4.081, 10.728], [-14.844, -6.666, 10.728], [-5.891, 1.224, 10.728], [-8.482, 0.544, 10.728], [-11.074, -0.136, 10.728], [-12.017, -1.768, 8.818], [-14.609, -2.449, 8.818], [-17.201, -3.129, 8.818], [-4.948, 2.857, 8.818], [-7.54, 2.177, 8.818], [-10.132, 1.496, 8.818], [-12.724, 0.816, 8.818], [-15.316, 0.136, 8.818], [-17.908, -0.544, 8.818], [-10.603, -6.938, 8.818], [-8.247, 4.761, 8.818], [-10.839, 4.081, 8.818], [-3.534, -2.313, 8.818], [-6.126, -2.993, 8.818], [-8.718, -3.673, 8.818], [-11.31, -4.353, 8.818], [-13.902, -5.033, 8.818], [-1.649, 0.952, 8.818], [-4.241, 0.272, 8.818], [-6.833, -0.408, 8.818], [-9.425, -1.088, 8.818], [-10.368, -2.721, 7.005], [-12.959, -3.401, 7.005], [-15.551, -4.081, 7.005], [-3.299, 1.904, 7.005], [-5.891, 1.224, 7.005], [-8.482, 0.544, 7.005], [-11.074, -0.136, 7.005], [-13.666, -0.816, 7.005], [-16.258, -1.496, 7.005], [-18.85, -2.177, 7.005], [-6.598, 3.809, 7.005], [-9.189, 3.129, 7.005], [-11.781, 2.449, 7.005], [-14.373, 1.768, 7.005], [-7.069, -4.625, 7.005], [-9.661, -5.306, 7.005], [-12.253, -5.986, 7.005], [0.0, 0.0, 7.005], [-2.592, -0.68, 7.005], [-5.184, -1.36, 7.005], [-7.776, -2.041, 7.005]]}}, {"contact_thickness": "6 planes", "contact_strains": [0.0057, -0.0046], "area_A2": 150.78, "weight": 0.5, "values": {"electron_barrier_eV": 0.943, "hole_barrier_eV": 0.806, "work_function_of_slab_underside_eV": 5.19, "vacuum_level_change_on_adding_sheet_eV": -0.801, "rigid_work_of_separation_J_per_m2": 1.326, "spacing_between_outer_planes_A": 2.351}, "largest_force_eV_per_A": 0.014, "structure_from_learned_potential": {"cell_A": [[-9.896, 5.714, 0.0], [-11.546, -8.57, 0.0], [0.0, 0.0, 29.121]], "symbols": ["W", "Se", "Se", "W", "Se", "Se", "W", "Se", "Se", "W", "Se", "Se", "W", "Se", "Se", "W", "Se", "Se", "W", "Se", "Se", "W", "Se", "Se", "W", "Se", "Se", "W", "Se", "Se", "W", "Se", "Se", "W", "Se", "Se", "W", "Se", "Se", "W", "Se", "Se", "W", "Se", "Se", "W", "Se", "Se", "Rh", "Rh", "Rh", "Rh", "Rh", "Rh", "Rh", "Rh", "Rh", "Rh", "Rh", "Rh", "Rh", "Rh", "Rh", "Rh", "Rh", "Rh", "Rh", "Rh", "Rh", "Rh", "Rh", "Rh", "Rh", "Rh", "Rh", "Rh", "Rh", "Rh", "Rh", "Rh", "Rh", "Rh", "Rh", "Rh", "Rh", "Rh", "Rh", "Rh", "Rh", "Rh", "Rh", "Rh", "Rh", "Rh", "Rh", "Rh", "Rh", "Rh", "Rh", "Rh", "Rh", "Rh", "Rh", "Rh", "Rh", "Rh", "Rh", "Rh", "Rh", "Rh", "Rh", "Rh", "Rh", "Rh", "Rh", "Rh", "Rh", "Rh", "Rh", "Rh", "Rh", "Rh", "Rh", "Rh", "Rh", "Rh", "Rh", "Rh", "Rh", "Rh", "Rh", "Rh", "Rh", "Rh", "Rh", "Rh", "Rh", "Rh", "Rh", "Rh", "Rh", "Rh", "Rh", "Rh", "Rh", "Rh", "Rh", "Rh", "Rh", "Rh", "Rh", "Rh", "Rh", "Rh", "Rh", "Rh", "Rh", "Rh", "Rh", "Rh", "Rh", "Rh", "Rh", "Rh", "Rh", "Rh", "Rh", "Rh", "Rh", "Rh", "Rh", "Rh", "Rh", "Rh"], "positions_A": [[-27.428, -1.596, 20.389], [-27.396, 0.294, 22.081], [-27.445, 0.33, 18.722], [-22.455, -4.467, 20.444], [-22.465, -2.546, 22.092], [-22.43, -2.6, 18.732], [-24.105, -1.62, 20.391], [-24.125, 0.288, 22.049], [-24.135, 0.267, 18.7], [-25.78, 1.255, 20.385], [-25.756, 3.151, 22.07], [-25.763, 3.196, 18.701], [-19.158, -4.453, 20.444], [-19.146, -2.535, 22.101], [-19.148, -2.541, 18.78], [-20.806, -1.6, 20.424], [-20.81, 0.309, 22.075], [-20.82, 0.251, 18.698], [-22.465, 1.224, 20.393], [-22.48, 3.128, 22.068], [-22.485, 3.119, 18.732], [-17.499, -1.585, 20.415], [-17.501, 0.327, 22.066], [-17.493, 0.336, 18.728], [-19.167, 1.262, 20.394], [-19.157, 3.152, 22.069], [-19.2, 3.138, 18.702], [-20.823, 4.084, 20.416], [-20.823, 5.985, 22.103], [-20.82, 5.992, 18.782], [-14.226, -1.609, 20.396], [-14.224, 0.29, 22.077], [-14.176, 0.328, 18.701], [-15.844, 1.265, 20.394], [-15.863, 3.171, 22.049], [-15.849, 3.189, 18.699], [-17.527, 4.122, 20.384], [-17.502, 6.002, 22.081], [-17.558, 6.028, 18.724], [-12.567, 1.241, 20.427], [-12.577, 3.152, 22.093], [-12.514, 3.145, 18.735], [-14.2, 4.108, 20.392], [-14.22, 6.015, 22.048], [-14.219, 6.012, 18.694], [-9.272, 1.242, 20.444], [-9.26, 3.152, 22.121], [-9.262, 3.154, 18.806], [-7.078, -4.636, 16.402], [-9.67, -5.311, 16.392], [-12.256, -5.979, 16.381], [-0.013, 0.004, 16.402], [-2.601, -0.677, 16.366], [-5.188, -1.369, 16.401], [-7.777, -2.05, 16.376], [-10.366, -2.721, 16.394], [-12.957, -3.392, 16.401], [-15.546, -4.078, 16.375], [-3.296, 1.909, 16.4], [-5.888, 1.221, 16.37], [-8.48, 0.537, 16.399], [-11.075, -0.134, 16.403], [-13.668, -0.809, 16.391], [-16.26, -1.502, 16.394], [-18.854, -2.181, 16.404], [-6.592, 3.808, 16.399], [-9.189, 3.125, 16.407], [-11.794, 2.456, 16.403], [-14.384, 1.764, 16.381], [-15.316, 0.136, 14.542], [-17.908, -0.544, 14.542], [-10.603, -6.938, 14.542], [-8.247, 4.761, 14.542], [-10.839, 4.081, 14.542], [-3.534, -2.313, 14.542], [-6.126, -2.993, 14.542], [-8.718, -3.673, 14.542], [-11.31, -4.353, 14.542], [-13.902, -5.033, 14.542], [-1.649, 0.952, 14.542], [-4.241, 0.272, 14.542], [-6.833, -0.408, 14.542], [-9.425, -1.088, 14.542], [-12.017, -1.768, 14.542], [-14.609, -2.449, 14.542], [-17.201, -3.129, 14.542], [-4.948, 2.857, 14.542], [-7.54, 2.177, 14.542], [-10.132, 1.496, 14.542], [-12.724, 0.816, 14.542], [-13.666, -0.816, 12.639], [-16.258, -1.496, 12.639], [-18.85, -2.177, 12.639], [-18.143, -4.761, 12.639], [-9.189, 3.129, 12.639], [-11.781, 2.449, 12.639], [-14.373, 1.768, 12.639], [-7.069, -4.625, 12.639], [-9.661, -5.306, 12.639], [-12.253, -5.986, 12.639], [-9.896, 5.714, 12.639], [-2.592, -0.68, 12.639], [-5.184, -1.36, 12.639], [-7.776, -2.041, 12.639], [-10.368, -2.721, 12.639], [-12.959, -3.401, 12.639], [-15.551, -4.081, 12.639], [-14.844, -6.666, 12.639], [-5.891, 1.224, 12.639], [-8.482, 0.544, 12.639], [-11.074, -0.136, 12.639], [-12.017, -1.768, 10.723], [-14.609, -2.449, 10.723], [-17.201, -3.129, 10.723], [-4.948, 2.857, 10.723], [-7.54, 2.177, 10.723], [-10.132, 1.496, 10.723], [-12.724, 0.816, 10.723], [-15.316, 0.136, 10.723], [-17.908, -0.544, 10.723], [-10.603, -6.938, 10.723], [-8.247, 4.761, 10.723], [-10.839, 4.081, 10.723], [-3.534, -2.313, 10.723], [-6.126, -2.993, 10.723], [-8.718, -3.673, 10.723], [-11.31, -4.353, 10.723], [-13.902, -5.033, 10.723], [-1.649, 0.952, 10.723], [-4.241, 0.272, 10.723], [-6.833, -0.408, 10.723], [-9.425, -1.088, 10.723], [-10.368, -2.721, 8.817], [-12.959, -3.401, 8.817], [-15.551, -4.081, 8.817], [-3.299, 1.904, 8.817], [-5.891, 1.224, 8.817], [-8.482, 0.544, 8.817], [-11.074, -0.136, 8.817], [-13.666, -0.816, 8.817], [-16.258, -1.496, 8.817], [-18.85, -2.177, 8.817], [-6.598, 3.809, 8.817], [-9.189, 3.129, 8.817], [-11.781, 2.449, 8.817], [-14.373, 1.768, 8.817], [-7.069, -4.625, 8.817], [-9.661, -5.306, 8.817], [-12.253, -5.986, 8.817], [0.0, 0.0, 8.817], [-2.592, -0.68, 8.817], [-5.184, -1.36, 8.817], [-7.776, -2.041, 8.817], [-8.718, -3.673, 7.0], [-11.31, -4.353, 7.0], [-13.902, -5.033, 7.0], [-1.649, 0.952, 7.0], [-4.241, 0.272, 7.0], [-6.833, -0.408, 7.0], [-9.425, -1.088, 7.0], [-12.017, -1.768, 7.0], [-14.609, -2.449, 7.0], [-17.201, -3.129, 7.0], [-16.494, -5.714, 7.0], [-7.54, 2.177, 7.0], [-10.132, 1.496, 7.0], [-12.724, 0.816, 7.0], [-15.316, 0.136, 7.0], [-17.908, -0.544, 7.0], [-10.603, -6.938, 7.0], [-8.247, 4.761, 7.0], [-10.839, 4.081, 7.0], [-3.534, -2.313, 7.0], [-6.126, -2.993, 7.0]]}, "structure_after_dft": {"cell_A": [[-9.896, 5.714, 0.0], [-11.546, -8.57, 0.0], [0.0, 0.0, 29.121]], "symbols": ["W", "Se", "Se", "W", "Se", "Se", "W", "Se", "Se", "W", "Se", "Se", "W", "Se", "Se", "W", "Se", "Se", "W", "Se", "Se", "W", "Se", "Se", "W", "Se", "Se", "W", "Se", "Se", "W", "Se", "Se", "W", "Se", "Se", "W", "Se", "Se", "W", "Se", "Se", "W", "Se", "Se", "W", "Se", "Se", "Rh", "Rh", "Rh", "Rh", "Rh", "Rh", "Rh", "Rh", "Rh", "Rh", "Rh", "Rh", "Rh", "Rh", "Rh", "Rh", "Rh", "Rh", "Rh", "Rh", "Rh", "Rh", "Rh", "Rh", "Rh", "Rh", "Rh", "Rh", "Rh", "Rh", "Rh", "Rh", "Rh", "Rh", "Rh", "Rh", "Rh", "Rh", "Rh", "Rh", "Rh", "Rh", "Rh", "Rh", "Rh", "Rh", "Rh", "Rh", "Rh", "Rh", "Rh", "Rh", "Rh", "Rh", "Rh", "Rh", "Rh", "Rh", "Rh", "Rh", "Rh", "Rh", "Rh", "Rh", "Rh", "Rh", "Rh", "Rh", "Rh", "Rh", "Rh", "Rh", "Rh", "Rh", "Rh", "Rh", "Rh", "Rh", "Rh", "Rh", "Rh", "Rh", "Rh", "Rh", "Rh", "Rh", "Rh", "Rh", "Rh", "Rh", "Rh", "Rh", "Rh", "Rh", "Rh", "Rh", "Rh", "Rh", "Rh", "Rh", "Rh", "Rh", "Rh", "Rh", "Rh", "Rh", "Rh", "Rh", "Rh", "Rh", "Rh", "Rh", "Rh", "Rh", "Rh", "Rh", "Rh", "Rh", "Rh", "Rh", "Rh", "Rh", "Rh", "Rh", "Rh", "Rh"], "positions_A": [[-27.414, -1.604, 20.396], [-27.397, 0.291, 22.075], [-27.448, 0.322, 18.729], [-22.457, -4.465, 20.452], [-22.46, -2.546, 22.093], [-22.427, -2.598, 18.731], [-24.108, -1.629, 20.406], [-24.126, 0.285, 22.054], [-24.133, 0.248, 18.691], [-25.773, 1.246, 20.389], [-25.76, 3.146, 22.063], [-25.765, 3.176, 18.693], [-19.158, -4.452, 20.443], [-19.144, -2.53, 22.086], [-19.152, -2.536, 18.774], [-20.808, -1.593, 20.426], [-20.807, 0.316, 22.07], [-20.81, 0.261, 18.69], [-22.469, 1.21, 20.394], [-22.484, 3.124, 22.054], [-22.487, 3.11, 18.727], [-17.49, -1.583, 20.409], [-17.499, 0.332, 22.052], [-17.486, 0.344, 18.724], [-19.165, 1.269, 20.393], [-19.154, 3.158, 22.064], [-19.184, 3.151, 18.695], [-20.821, 4.077, 20.411], [-20.826, 5.982, 22.089], [-20.825, 5.993, 18.777], [-14.232, -1.614, 20.394], [-14.228, 0.285, 22.071], [-14.179, 0.314, 18.692], [-15.833, 1.277, 20.394], [-15.86, 3.174, 22.055], [-15.831, 3.197, 18.69], [-17.516, 4.12, 20.39], [-17.5, 6.004, 22.076], [-17.554, 6.034, 18.731], [-12.574, 1.24, 20.429], [-12.575, 3.149, 22.094], [-12.514, 3.143, 18.733], [-14.195, 4.114, 20.407], [-14.22, 6.015, 22.066], [-14.204, 6.004, 18.686], [-9.273, 1.243, 20.444], [-9.26, 3.153, 22.112], [-9.268, 3.157, 18.799], [-7.074, -4.633, 16.384], [-9.675, -5.321, 16.368], [-12.259, -5.974, 16.357], [-0.018, -0.001, 16.38], [-2.611, -0.669, 16.349], [-5.19, -1.362, 16.378], [-7.776, -2.059, 16.348], [-10.362, -2.719, 16.368], [-12.955, -3.393, 16.385], [-15.536, -4.07, 16.349], [-3.3, 1.911, 16.379], [-5.878, 1.218, 16.335], [-8.469, 0.538, 16.38], [-11.064, -0.134, 16.395], [-13.66, -0.796, 16.369], [-16.258, -1.501, 16.368], [-18.847, -2.186, 16.394], [-6.586, 3.801, 16.38], [-9.179, 3.123, 16.402], [-11.791, 2.464, 16.38], [-14.387, 1.769, 16.356], [-15.316, 0.136, 14.522], [-17.908, -0.544, 14.522], [-10.603, -6.938, 14.522], [-8.247, 4.761, 14.522], [-10.839, 4.081, 14.522], [-3.534, -2.313, 14.522], [-6.126, -2.993, 14.522], [-8.718, -3.673, 14.522], [-11.31, -4.353, 14.522], [-13.902, -5.033, 14.522], [-1.649, 0.952, 14.522], [-4.241, 0.272, 14.522], [-6.833, -0.408, 14.522], [-9.425, -1.088, 14.522], [-12.017, -1.768, 14.522], [-14.609, -2.449, 14.522], [-17.201, -3.129, 14.522], [-4.948, 2.857, 14.522], [-7.54, 2.177, 14.522], [-10.132, 1.496, 14.522], [-12.724, 0.816, 14.522], [-13.666, -0.816, 12.64], [-16.258, -1.496, 12.64], [-18.85, -2.177, 12.64], [-18.143, -4.761, 12.64], [-9.189, 3.129, 12.64], [-11.781, 2.449, 12.64], [-14.373, 1.768, 12.64], [-7.069, -4.625, 12.64], [-9.661, -5.306, 12.64], [-12.253, -5.986, 12.64], [-9.896, 5.714, 12.64], [-2.592, -0.68, 12.64], [-5.184, -1.36, 12.64], [-7.776, -2.041, 12.64], [-10.368, -2.721, 12.64], [-12.959, -3.401, 12.64], [-15.551, -4.081, 12.64], [-14.844, -6.666, 12.64], [-5.891, 1.224, 12.64], [-8.482, 0.544, 12.64], [-11.074, -0.136, 12.64], [-12.017, -1.768, 10.728], [-14.609, -2.449, 10.728], [-17.201, -3.129, 10.728], [-4.948, 2.857, 10.728], [-7.54, 2.177, 10.728], [-10.132, 1.496, 10.728], [-12.724, 0.816, 10.728], [-15.316, 0.136, 10.728], [-17.908, -0.544, 10.728], [-10.603, -6.938, 10.728], [-8.247, 4.761, 10.728], [-10.839, 4.081, 10.728], [-3.534, -2.313, 10.728], [-6.126, -2.993, 10.728], [-8.718, -3.673, 10.728], [-11.31, -4.353, 10.728], [-13.902, -5.033, 10.728], [-1.649, 0.952, 10.728], [-4.241, 0.272, 10.728], [-6.833, -0.408, 10.728], [-9.425, -1.088, 10.728], [-10.368, -2.721, 8.834], [-12.959, -3.401, 8.834], [-15.551, -4.081, 8.834], [-3.299, 1.904, 8.834], [-5.891, 1.224, 8.834], [-8.482, 0.544, 8.834], [-11.074, -0.136, 8.834], [-13.666, -0.816, 8.834], [-16.258, -1.496, 8.834], [-18.85, -2.177, 8.834], [-6.598, 3.809, 8.834], [-9.189, 3.129, 8.834], [-11.781, 2.449, 8.834], [-14.373, 1.768, 8.834], [-7.069, -4.625, 8.834], [-9.661, -5.306, 8.834], [-12.253, -5.986, 8.834], [0.0, 0.0, 8.834], [-2.592, -0.68, 8.834], [-5.184, -1.36, 8.834], [-7.776, -2.041, 8.834], [-8.718, -3.673, 7.02], [-11.31, -4.353, 7.02], [-13.902, -5.033, 7.02], [-1.649, 0.952, 7.02], [-4.241, 0.272, 7.02], [-6.833, -0.408, 7.02], [-9.425, -1.088, 7.02], [-12.017, -1.768, 7.02], [-14.609, -2.449, 7.02], [-17.201, -3.129, 7.02], [-16.494, -5.714, 7.02], [-7.54, 2.177, 7.02], [-10.132, 1.496, 7.02], [-12.724, 0.816, 7.02], [-15.316, 0.136, 7.02], [-17.908, -0.544, 7.02], [-10.603, -6.938, 7.02], [-8.247, 4.761, 7.02], [-10.839, 4.081, 7.02], [-3.534, -2.313, 7.02], [-6.126, -2.993, 7.02]]}}], "notes_on_the_results": {"notes": ["the sheet is chemically bound, by over 1 J/m², so mixed states may lie in its gap, and the barriers only say where the free sheet's edges would lie"]}, "run_times": ["starting structure from the learned potential PET-MAD, 2 runs (153 to 174 atoms): 87 to 101 s each on 16 vCPUs (AMD EPYC).", "r²SCAN+rVV10 relaxation in our DFT code, 2 runs (153 to 174 atoms): 872 to 1,068 s each on 60 vCPUs (AMD EPYC, Intel Xeon).", "r²SCAN+rVV10 single point in our DFT code, 2 runs (153 to 174 atoms): 351 to 831 s each on 60 vCPUs (AMD EPYC).", "r²SCAN+rVV10 single points on the whole and its two parts in our DFT code, 2 runs (153 to 174 atoms): 287 to 779 s each on 60 vCPUs (Intel Xeon)."]}